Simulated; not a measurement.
{"formula": "AlVO4", "space_group": "P-1", "property": "point defect", "of": {"defect": "Er on V's site", "site": ["V", "2i", 0.196, 0.1002, 0.8438]}, "method": {"name": "HSE06 supercell at one k-point, with the atoms held where r²SCAN left them after a search in PBEsol, and corrected for its size, with the 4f electrons of Er held in the core, as many as Er³⁺ has", "program": "VASP 6.6.1, with our DFT code for the band gap and the permittivities, and pydefect 0.10.1 for the correction", "known_error": "This sort of defect wasn't checked systematically, but donors' levels deeper than 0.1 eV were 0.3 eV from measured ones on average, and anion vacancies' 0.5 eV; any level at which the 4f shell of Er gains or loses an electron is missing, and so is any charge that needs one."}, "notes": ["VASP then ran HSE06 on six of the defect's structures and on the perfect cell, with the atoms held. Those are the states that were stable in r²SCAN or might become so, and the hybrid hasn't tested any other charge. The valence-band top is the perfect cell's highest level, moved by r²SCAN's step from its k-point to the true top, and the gap of 4.7 eV is HSE06's by our DFT code.", "The 4f electrons of Er are held in the core, so any band edge, level or trapping that they would bring is left out.", "Only the nearest neighbours are listed, so longer bonds may be left out.", "In such a compound of V, HSE06's gap may be too wide as well as too narrow, and the levels' depths err with it.", "The remaining notes are on the crystal's structure and ground state.", "In our tests on thirteen oxides of pentavalent V, the gap in r²SCAN was from 13% narrower than the measured one to 30% wider, and more often wider."], "caution": "Some of these results are doubtful; see the notes after them.", "structure": {"cell": {"a": 6.523, "b": 7.744, "c": 9.12, "alpha": 96.21, "beta": 107.21, "gamma": 101.43}, "sites": [["Al", "2i", 0.0372, 0.1926, 0.4924], ["Al", "2i", 0.2509, 0.8003, 0.0918], ["Al", "2i", 0.4609, 0.383, 0.7101], ["V", "2i", 0.0029, 0.4963, 0.7552], ["V", "2i", 0.196, 0.1002, 0.8438], ["V", "2i", 0.4831, 0.1997, 0.3751], ["O", "2i", 0.0426, 0.2007, 0.9255], ["O", "2i", 0.0492, 0.0233, 0.6427], ["O", "2i", 0.0492, 0.349, 0.3522], ["O", "2i", 0.1553, 0.3684, 0.6741], ["O", "2i", 0.1594, 0.5976, 0.9319], ["O", "2i", 0.2486, 0.6353, 0.2365], ["O", "2i", 0.2529, 0.7972, 0.5326], ["O", "2i", 0.2577, 0.935, 0.9342], ["O", "2i", 0.3546, 0.2267, 0.5239], ["O", "2i", 0.3582, 0.0093, 0.246], ["O", "2i", 0.4562, 0.2427, 0.8612], ["O", "2i", 0.4778, 0.3818, 0.2852]], "relaxed_in": "r²SCAN", "starting_structure": "a calculated one from the Materials Project"}, "values": {"host_band_gap_eV": 4.72, "stable_charges": null, "transition_levels": [{"charges": "+3/+1", "above_valence_band_eV": null, "below_conduction_band_eV": null}, {"charges": "+1/-1", "above_valence_band_eV": null, "below_conduction_band_eV": null}, {"charges": "-1/-2", "above_valence_band_eV": 2.67, "below_conduction_band_eV": 2.04}]}, "ground_state": {"method": "r²SCAN", "program": "our DFT code", "energy_above_hull_meV_per_atom": 0, "magnetic_order": "none"}, "notes_on_the_results": {"notes": ["Charges from +4 to −2 were calculated, in a supercell of 108 atoms whose images lie 10.7 Å apart. There, at one mean-value k-point, away from Γ, VASP relaxed 26 defect structures with PBEsol, and then, with r²SCAN, the best at each charge that the defect held. A relaxation stops, often at its first step in the second functional, once it is predicted to gain under 4 meV more in the first or 8 meV in the second, and that gain is counted. One that runs out of steps may have up to 50 meV left. The size correction (after Kumagai and Oba) uses a static permittivity of 7.8 to 9.4 by axis. Of three sites it is on the one that is lowest at a charge of −2, by 0.02 and 0.14 eV in PBEsol. Its other charges were started only there, and on another site its levels may differ.", "The study in r²SCAN has these doubts. The closed shell at a charge of +2 came out unstable beside a stable open one, from whose structure it wasn't started. So a lower form or spin of it may have been missed, and its energy and levels aren't settled. The closed shell at a charge of 0 came out unstable beside a stable open one, from whose structure it wasn't started. So a lower form or spin of it may have been missed, and its energy and levels aren't settled. That charge may be the lowest in mid-gap, so the energy there isn't settled. The hybrid ran only on its structures, so a level beside a charge of +2 and 0 isn't settled here either.", "As the Fermi level rises through the gap, the defect's charge seems to go from +3 to +1, then −1, then −2. (+3/+1) isn't settled, and came out 0.86 eV above the valence-band top and 3.86 eV below the conduction-band bottom. It takes more than one electron at once (negative U), and there the charge +2 lies 0.70 eV higher. (+1/−1) isn't settled, and came out 2.40 eV above the valence-band top and 2.31 eV below the conduction-band bottom. It takes more than one electron at once (negative U), and there the charge 0 lies 0.22 eV higher. (−1/−2) lies 2.67 eV above the valence-band top and 2.04 eV below the conduction-band bottom.", "Counting from the valence-band top, the study from r²SCAN's energies, in the same gap, has (+3/+1) at 0.83 eV; (+1/−1) at 2.27 eV; (−1/−2) at 2.71 eV. Not all of that study's levels are settled.", "At a charge of −2, it has 4 O at 1.98 to 2.10 Å, where V had 4 O at 1.65 to 1.78 Å. At a charge of −1, with one unpaired electron and 77% of the atoms' spin on one O, it has 4 O at 2.00 to 2.15 Å, where V had 4 O at 1.65 to 1.78 Å. At a charge of +1, with one unpaired electron and 95% of the atoms' spin on two O, it has 5 O at 2.06 to 2.49 Å, where V had 4 O at 1.65 to 1.78 Å (of which 1 O is now 2.96 Å away), and lies 1.2 Å off the site, and one O atom has moved 1.6 Å off its site. At a charge of +3, with one unpaired electron and 92% of the atoms' spin on two O, it has 6 O at 2.05 to 2.44 Å, where V had 4 O at 1.65 to 1.78 Å (of which 1 O is now 2.90 Å away), and lies 1.5 Å off the site, and 2 O atoms have moved 1.8 Å off their sites.", "At a charge of 0, HSE06 leaves a force of 1.7 eV/Å, net of any in the perfect cell, on an atom of a localised state that misses being stable by 0.22 eV, so that state might gain up to some tenths of an eV by relaxing."]}, "run_times": {"this_property": ["Our DFT code, r²SCAN single point (36 atoms, 24 k-points): 8 s on 16 vCPUs (AMD EPYC).", "Our DFT code, HSE06 single point with band energies (36 atoms, 12 k-points, bands at 4 k-points): 3.2 min on 16 vCPUs (AMD EPYC).", "Our DFT code, r²SCAN single point with band energies (36 atoms, 60 k-points, bands at 4 k-points): 13 s on 16 vCPUs (AMD EPYC).", "Our DFT code, r²SCAN DFPT Γ-point phonons, permittivity and Born charges with their ground state (36 atoms, 24 k-points, further k-points of its own for the field's response): 1.7 min on 16 vCPUs (AMD EPYC).", "pydefect, finite-size charge corrections, 34 runs: 2 to 5 s each on 4 vCPUs, summing to 86 s.", "Its runs, timed or not, include those on the perfect crystal, and the semilocal search for the defect's structures."]}}